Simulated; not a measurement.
{"fragment": "Al(CH3CH(CH2)CH3)2I", "formula": "AlC8H18I", "abbreviations": {"CH3CH(CH2)CH3": "isobutyl, C4H9"}, "face": "θ-CuAl₂(001)", "about": "Part of a network of reactions for the thermal atomic layer deposition of CuAl2 on itself. The slab was cut from the crystal at rev-vdW-DF2's lattice (a = 6.044, c = 4.870 Å), and is 7.1 Å thick, with its lowest 55% of atoms held and Al outermost. In rev-vdW-DF2 it had the lowest surface energy of 29 endings of 9 low-index faces that aren't polar, each in its smallest cell, at chemical potentials midway between those of the film's equilibria with its two neighbouring solids. In rev-vdW-DF2's tests of this slab with Cl, CO and an adatom, a finer k-mesh than the energies' moved an energy of adsorption by up to 0.07 eV (5.8%), a wider cell (where the site was the same) by 0.02 eV (1.8%), and more held layers by 0.10 eV (8.0%), where the percentages are of those energies' mean size. The film is taken to be this form of the crystal, though it may grow in another, or be amorphous.", "method": "Plane-wave PAW DFT. rev-vdW-DF2 made the structures and vibrations, from starts that learned potentials proposed, and r²SCAN+rVV10, optB88-vdW and RPBE are single points on those structures. optB88-vdW is close kin to rev-vdW-DF2, so their agreement shows little, and RPBE has no dispersion, so it binds large fragments too weakly. A star marks what is adsorbed. Each fragment is alone in its cell on a clean face, where a film that grows is crowded and rough. Energies are electronic, with no zero-point energy unless they say so. The slab is Al80Cu30, with its lowest 60 atoms held, in a cell of 1.83 nm² by 27.5 Å, with a dipole correction. Its k-mesh is 2×2 shifted for structures and 3×3 for energies, which are extrapolated from a Gaussian smearing of 0.2 eV. Each energy had a search for lower electronic states. rev-vdW-DF2's also tested for a magnet, and the other methods have spin only where it found one. Free molecules and solids were relaxed in rev-vdW-DF2 too, in cells and meshes of their own, and each method has one cutoff for them and the slab. Atoms count as bonded within 1.22 times the sum of their covalent radii plus 0.1 Å, and hollows of different stacking aren't told apart. Wavenumbers are with the slab held still, so by the reduced mass the stretch of a bond to one of its atoms is too low, by up to about half where that atom is much the lighter.", "search": "The learned potential PET-MAD relaxed 112 starts, which were made by docking it at random sites. It then tried 96 changes to the lowest. Another learned potential relaxed 144 more starts. DFT relaxed 4 of the proposed structures.", "known_errors": ["Against 9 binding energies of H, O and small molecules on Ru, Rh and Ir, derived from measurements, the mean absolute error was 0.33 eV (29% of the mean size) in rev-vdW-DF2, 0.49 (43%) in r²SCAN+rVV10, 0.33 (29%) in optB88-vdW and 0.29 (25%) in RPBE. In rev-vdW-DF2, all of them were too strong. RPBE's error is mostly that of NH₃ and two alkanes, which it binds too weakly or not at all. In rev-vdW-DF2, 7 differences between them of over 0.2 eV (0.61 on average) were 25% off, and 100% had the right sign. So rev-vdW-DF2 missed our pass mark (0.2 eV and 25%, with differences under 50% off and 85% right in sign). Trends between faces are barely tested. No measured case had a halogen, a precursor or a large ligand, or was on Mo or a compound.", "In all 26 whole reactions that were checked against tabulated enthalpies (of metal halides, carbonyls and RuO₄), all four methods put the way from the gaseous precursor to the film too far uphill, by a mean 1.6 to 1.9 eV a molecule (47% to 57% of the mean size). Their spread doesn't show this error, and how it's shared among the steps is unknown.", "A random 75 early fragments were searched again, about three times as hard and from another seed. In rev-vdW-DF2 that found a state over 0.1 eV lower (3% of a mean formation energy) in 6 of them, by at most 0.8 eV. The larger ones among them had had about 50 to 65 starts on PET-MAD, where later ones have 112."], "first_starts_that_became_something_else_on_PET-MAD": {"Al(CH3CH(CH2)CH3)2* + I*": 4, "Al(CH3CH(CH2)CH3)I* + CH3CH(CH2)CH3*": 4}, "adsorption_energy_eV": {"reaction": "Al(CH3CH(CH2)CH3)2I(g) → Al(CH3CH(CH2)CH3)2I*", "rev-vdW-DF2": -1.7, "r²SCAN+rVV10": -1.72, "optB88-vdW": -1.83, "RPBE": -0.23, "range": "1.60 eV, 117% of their mean size (0.13 eV without RPBE)", "signs": "agree"}, "formation_energy_eV": {"reaction": "Al(solid) + 8 CH4(g) + HI(g) → Al(CH3CH(CH2)CH3)2I* + 7.5 H2(g)", "rev-vdW-DF2": 2.4, "r²SCAN+rVV10": 2.98, "optB88-vdW": 2.06, "RPBE": 5.11, "range": "3.05 eV, 97% of their mean size (0.92 eV without RPBE)", "signs": "agree"}, "desorption": {"about": "Whole, by detailed balance with an ideal gas, assuming that every collision sticks with no barrier, on 15 sites a nm². It may react sooner. The adsorbate's atoms vibrate harmonically on a rigid slab, with imaginary modes and those under 50 cm⁻¹ raised to that, which understates the entropy of what is loosely bound.", "°C": [200, 300, 400], "rev-vdW-DF2_zero_point_change_on_adsorbing_eV": -0.02, "free_energy_of_adsorption_at_10_Pa_eV": {"rev-vdW-DF2": [-0.28, 0.01, 0.3], "r²SCAN+rVV10": [-0.3, 0.0, 0.28], "optB88-vdW": [-0.4, -0.11, 0.18]}, "log10_rate_constant_per_s": {"rev-vdW-DF2": [0.7, 3.8, 5.9], "r²SCAN+rVV10": [0.5, 3.6, 5.7], "optB88-vdW": [-0.6, 2.7, 4.9], "range": [1.3, 1.1, 1.0]}, "unbound_at_this_structure_or_too_weakly_bound_for_a_rate_in": ["RPBE"]}, "in_rev-vdW-DF2": {"bonded": "Al to 2 Al; I to 1 Al", "bonds_to_the_slab_Å": {"Al1–Al(s)": [2.82, 2.88], "I28–Al(s)": [2.8]}, "own_bonds_Å": {"Al1–C2": 2.02, "C2–C5": 1.53, "C5–C7": 1.53, "C5–C11": 1.53, "Al1–C15": 2.0, "C15–C18": 1.53, "C18–C20": 1.53, "C18–C24": 1.53, "Al1–I28": 2.75}, "bader_charge_e": -0.5, "bader_charges_e": {"Al1": 1.74, "C2": -0.65, "C5": 0.08, "C7": 0.02, "C11": 0.02, "C15": -0.66, "C18": 0.08, "C20": 0.02, "C24": 0.02, "I28": -0.73}, "work_function_eV": {"clean": 4.06, "with_it": 4.12}, "largest_move_of_a_slab_atom_Å": 0.2, "wavenumbers_cm-1": "23 35 36 57 58 64 65 70 79 81 102 107 149 154 189 223 239 241 261 263 305 340 374 379 408 415 561 593 609 651 802 808 890 892 929 933 941 942 983 1001 1047 1055 1140 1143 1149 1154 1184 1189 1275 1279 1289 1291 1343 1345 1360 1361 1376 1378 1425 1427 1433 1434 1444 1445 1448 1449 2772 2781 2851 2863 2910 2917 2917 2920 2921 2924 2980 2980 2983 2985 2986 2987 2988 2991", "poses_and_their_eV_above_it_on_the_structures_mesh": [["Al to 2 Al; I to 1 Al", 0.0], ["Al to 2 Al; I to 1 Al", 0.03], ["Al to 1 Al; I to 1 Al", 0.08]], "structure_Å": "Al1 0.00 0.00 2.47; C2 0.43 1.83 3.21; H3 0.58 1.56 4.28; H4 1.43 2.14 2.85; C5 -0.53 3.02 3.14; H6 -0.65 3.30 2.07; C7 -1.93 2.70 3.67; H8 -2.43 1.93 3.06; H9 -2.58 3.60 3.65; H10 -1.89 2.34 4.71; C11 0.05 4.25 3.86; H12 0.17 4.04 4.94; H13 -0.61 5.13 3.75; H14 1.04 4.51 3.46; C15 -1.47 -0.94 3.44; H16 -2.36 -0.31 3.23; H17 -1.24 -0.75 4.51; C18 -1.87 -2.41 3.26; H19 -2.03 -2.59 2.18; C20 -0.77 -3.37 3.72; H21 -1.08 -4.42 3.60; H22 0.16 -3.23 3.15; H23 -0.53 -3.21 4.78; C24 -3.19 -2.73 3.97; H25 -3.50 -3.77 3.80; H26 -3.10 -2.58 5.05; H27 -4.00 -2.07 3.60; I28 2.47 -1.11 2.94; Al(s) -0.21 -1.44 -0.02; Al(s) 0.64 1.12 -0.04; Al(s) 3.00 -1.12 0.19"}, "run_times": ["a search for a fragment's poses with the learned potential PET-MAD (138 atoms): 1,155 s on 16 vCPUs (AMD EPYC).", "relaxations with a learned potential, and not DFT (138 atoms): 31 s on one shared H100.", "rev-vdW-DF2 relaxation of a slab, 5 runs (110 to 138 atoms): 31 to 1,133 s each on 16 vCPUs (AMD EPYC, Intel Xeon).", "rev-vdW-DF2 single point on a slab, with a search for lower electronic states, 3 runs (110 to 138 atoms): 26 to 363 s each on 16 vCPUs (AMD EPYC).", "r²SCAN+rVV10 single point on a slab, with a search for lower electronic states, 2 runs (110 to 138 atoms): 165 to 321 s each on 16 vCPUs (AMD EPYC, Intel Xeon).", "optB88-vdW single point on a slab, with a search for lower electronic states, 2 runs (110 to 138 atoms): 61 to 92 s each on 16 vCPUs (AMD EPYC).", "RPBE single point on a slab, with a search for lower electronic states, 2 runs (110 to 138 atoms): 47 to 264 s each on 16 vCPUs (AMD EPYC, Intel Xeon).", "rev-vdW-DF2 force constants of an adsorbate by finite differences in the DFT code, 5 runs (138 atoms): 886 to 3,311 s each on 16 vCPUs (AMD EPYC, Intel Xeon)."]}